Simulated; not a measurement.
{"step": "CH3C(CH)OH* → CH2C(CH)OH* + H*", "face": "Rh(111)", "about": "Part of a network of reactions for the thermal atomic layer deposition of Rh on itself. The slab was cut from the crystal at rev-vdW-DF2's lattice (a = 3.811 Å), and is 6.6 Å thick, with its lowest 50% of atoms held. In rev-vdW-DF2's tests of this slab with Cl, CO and an adatom, a finer k-mesh than the energies' moved an energy of adsorption by up to 0.01 eV (0.6%), a wider cell (where the site was the same) by 0.04 eV (2.1%), and more held layers by 0.06 eV (3.0%), where the percentages are of those energies' mean size. The clean slab has no moment in rev-vdW-DF2, but r²SCAN+rVV10 has a magnetic state that is 3 meV an atom lower, which isn't used.", "method": "Plane-wave PAW DFT in our DFT code. rev-vdW-DF2 made the structures and vibrations, from starts that learned potentials proposed, and r²SCAN+rVV10, optB88-vdW and RPBE are single points on those structures. optB88-vdW is close kin to rev-vdW-DF2, so their agreement shows little, and RPBE has no dispersion, so it binds large fragments too weakly. A star marks what is adsorbed. Each fragment is alone in its cell on a clean face, where a film that grows is crowded and rough. Energies are electronic, with no zero-point energy unless they say so. The slab is Rh64, with its lowest 32 atoms held, in a cell of 1.01 nm² by 22.5 Å, with a dipole correction. Its k-mesh is 2×2 shifted for structures and 3×3 shifted for energies, which are extrapolated from a Gaussian smearing of 0.2 eV. Each energy had a search for lower electronic states. rev-vdW-DF2's also tested for a magnet, and the other methods have spin only where it found one. Wavenumbers are with the slab held still, so by the reduced mass the stretch of a bond to one of its atoms is too low, by up to about half where that atom is much the lighter. Reactants and products are each at their lowest found, and apart, from runs that aren't among those timed here. Atoms count as bonded within 1.22 times the sum of their covalent radii plus 0.1 Å, and hollows of different stacking aren't told apart.", "search": "The learned potential PET-MAD began 18 scans and 40 guesses with the bonds half made, and refined the lowest, which it also tried at 24 other places. Another learned potential climbed from 32 copies of the lowest tops. DFT tried 4 of the lowest paths, and a lower one may exist. Moves between sites and conformers are taken to be faster than the step. One calculator jumped between all these structures, which is the likely cause of any warning on its trajectory's energy.", "known_errors": ["Against 15 barriers of small molecules on Ru, Rh, Ir and NiAl, derived from measurements (three are those of functionals that match molecular beams, one of them RPBE), the mean absolute error was 0.41 eV (46% of the mean size) in rev-vdW-DF2, 0.50 (55%) in r²SCAN+rVV10, 0.35 (39%) in optB88-vdW and 0.16 (18%) in RPBE. On average rev-vdW-DF2 put the 7 from the gas 0.56 eV (77%) too low, the 5 splittings on the surface 0.29 eV (31%) too low and the 3 recombinations 0.28 eV (22%) too high. In rev-vdW-DF2, 29 differences between them of over 0.2 eV (0.87 on average) were 58% off, and 86% had the right sign. So rev-vdW-DF2 missed our pass mark (0.2 eV and 25%, with differences under 50% off and 85% right in sign). RPBE met it. Trends between faces are barely tested. No measured case had a halogen, a precursor or a large ligand, or was on Mo or a silicide.", "A random 162 steps were searched again on PET-MAD alone, about three times as hard and from another seed. In rev-vdW-DF2 its top was over 0.1 eV lower (about 14% of a typical barrier) in 24, and that much higher in 11. Only 10 of the lower ones were converged saddles that lead to the products, and those were at most 0.5 eV lower.", "As a test of the program alone, VASP made r²SCAN+rVV10 single points on the same structures for 1099 steps of smaller fragments without spin. Its barriers differed from our DFT code's by a mean 0.004 eV (0.6% of their mean size), and by at most 0.03."], "outcome": "The top is a saddle that was converged on DFT's forces, with a negative curvature along its mode. DFT relaxations from its two sides gave the structures before and after it. Those could stop at 0.05 eV/Å, so either may be a shelf and no true minimum.", "top_above_the_reactants_eV": {"rev-vdW-DF2": 0.57, "r²SCAN+rVV10": 0.62, "optB88-vdW": 0.64, "RPBE": 0.62, "range": "0.07 eV, 11% of their mean size (0.07 eV without RPBE)"}, "reaction_energy_eV": {"rev-vdW-DF2": -0.16, "r²SCAN+rVV10": -0.18, "optB88-vdW": -0.08, "RPBE": -0.08, "range": "0.10 eV, 80% of their mean size (0.10 eV without RPBE)", "signs": "agree"}, "rates": {"about": "By transition-state theory, at kT/h over the highest in free energy of the top and the two sides, with no tunnelling, diffusion or count of equivalent paths. Where two fragments meet, a constant is per site, and is to be multiplied by both coverages. The adsorbate's atoms vibrate harmonically on a rigid slab, with imaginary modes and those under 50 cm⁻¹ raised to that, which understates the entropy of what is loosely bound.", "°C": [200, 300, 400], "forward": {"rev-vdW-DF2_zero_point_change_to_the_top_eV": -0.15, "rev-vdW-DF2_prefactor_over_the_top_at_300_°C_per_s": "5.3e+12", "log10_rate_constant_per_s": {"rev-vdW-DF2": [8.2, 9.0, 9.6], "r²SCAN+rVV10": [7.7, 8.6, 9.3], "optB88-vdW": [7.5, 8.4, 9.1], "RPBE": [7.7, 8.6, 9.2], "range": [0.7, 0.6, 0.5], "range_without_RPBE": [0.7, 0.6, 0.5]}}, "backward": {"rev-vdW-DF2_zero_point_change_to_the_top_eV": 0.0, "rev-vdW-DF2_prefactor_over_the_top_at_300_°C_per_s": "8.3e+12", "log10_rate_constant_per_s": {"rev-vdW-DF2": [5.1, 6.5, 7.5], "r²SCAN+rVV10": [4.4, 5.9, 7.0], "optB88-vdW": [5.2, 6.6, 7.5], "RPBE": [5.4, 6.7, 7.7], "range": [1.0, 0.8, 0.7], "range_without_RPBE": [0.8, 0.7, 0.5]}}}, "in_rev-vdW-DF2": {"apart": {"CH3C(CH)OH*": "C to 3 Rh; C to 1 Rh; O to 1 Rh", "CH2C(CH)OH*": "C to 3 Rh; C to 1 Rh (×2)", "H*": "H to 3 Rh"}, "along_the_path": {"before": {"eV_against_the_top_on_the_structures_mesh": -0.4, "parting_C4–H5_Å": 1.1, "bonded": "C to 2 Rh; C to 1 Rh"}, "top": {"eV_against_the_top_on_the_structures_mesh": 0.0, "parting_C4–H5_Å": 1.39, "bonded": "C to 2 Rh; C to 1 Rh (×2); H to 2 Rh"}, "after": {"eV_against_the_top_on_the_structures_mesh": -0.49, "parting_C4–H5_Å": 2.4, "bonded": "C to 2 Rh; C to 1 Rh (×2); H to 3 Rh"}}, "at_the_top": {"bonds_to_the_slab_Å": {"C1–Rh(s)": [2.04, 2.07], "C3–Rh(s)": [2.22], "C4–Rh(s)": [2.28], "H5–Rh(s)": [1.75, 2.01]}, "own_bonds_Å": {"C1–H2": 1.1, "C1–C3": 1.46, "C3–C4": 1.45, "C4–H5": 1.39, "C4–H6": 1.09, "C4–H7": 1.1, "C3–O8": 1.37, "O8–H9": 0.99}, "bader_charge_e": -0.1, "bader_charges_e": {"C1": -0.23, "H2": 0.06, "C3": 0.48, "C4": -0.07, "H5": 0.02, "H6": 0.07, "H7": 0.08, "O8": -1.06, "H9": 0.55}, "work_function_eV": {"clean": 5.43, "with_it": 4.83}, "d_band_centre_of_the_bonded_atoms_when_clean_eV": -1.77, "largest_move_of_a_slab_atom_Å": 0.22, "wavenumbers_cm-1": "587i 100 111 175 247 333 359 416 478 517 562 635 664 829 891 1032 1058 1090 1146 1230 1353 1400 1478 2929 2998 3084 3433", "structure_Å": "C1 0.00 0.00 1.64; H2 0.04 -0.84 2.35; C3 0.34 1.32 2.17; C4 -0.60 2.40 2.42; H5 -0.80 3.33 1.41; H6 -1.64 2.11 2.58; H7 -0.22 3.15 3.12; O8 1.52 1.48 2.84; H9 2.15 0.80 2.49; Rh(s) 1.33 -0.10 0.06; Rh(s) -1.36 -0.07 0.12; Rh(s) -0.01 2.32 0.22; Rh(s) -1.39 4.66 0.01"}}, "run_times": ["a search for a fragment's poses with the learned potential PET-MAD (73 atoms): 161 s on 16 vCPUs (AMD EPYC).", "a search for a step's saddles with the learned potential PET-MAD (73 atoms): 876 s on 16 vCPUs (AMD EPYC).", "rev-vdW-DF2 search for a saddle and its ends in our DFT code, with the learned potential PET-MAD choosing the steps, 2 runs (73 atoms): 340 to 533 s each on 16 vCPUs (AMD EPYC).", "rev-vdW-DF2 relaxation of a slab in our DFT code (64 atoms): 27 s on 16 vCPUs (AMD EPYC).", "rev-vdW-DF2 single point on a slab in our DFT code, with a search for lower electronic states, 3 runs (64 to 73 atoms): 21 to 254 s each on 16 vCPUs (AMD EPYC).", "r²SCAN+rVV10 single point on a slab in our DFT code, with a search for lower electronic states, 2 runs (64 to 73 atoms): 103 to 130 s each on 16 vCPUs (AMD EPYC).", "optB88-vdW single point on a slab in our DFT code, with a search for lower electronic states, 2 runs (64 to 73 atoms): 43 to 54 s each on 16 vCPUs (AMD EPYC).", "RPBE single point on a slab in our DFT code, with a search for lower electronic states, 2 runs (64 to 73 atoms): 26 to 33 s each on 16 vCPUs (AMD EPYC).", "searches for saddles and their ends with a learned potential, and not DFT (73 atoms): 19 s on one shared H100.", "rev-vdW-DF2 force constants of an adsorbate by finite differences in our DFT code, 2 runs (73 atoms): 306 to 349 s each on 16 vCPUs (AMD EPYC)."]}